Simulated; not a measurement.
{"formula": "RaGdB12", "space_group": "P4/mmm", "property": "Mössbauer parameters", "of": {"nucleus": "155Gd"}, "method": {"name": "r²SCAN", "program": "dft", "known_error": "In our tests its isomer shifts missed 17 measured ones by 0.02 mm/s on average, of a range of 0.7."}, "notes": ["The parameters are for atoms at rest. Velocities are for the γ ray of 86.5 keV. The coupling is eQVzz, for the ground level's tabulated quadrupole moment Q of +1270 mb (Stone, IAEA, INDC(NDS)-0833, 2021).", "The isomer shift is against a source in SmPd₃, from the density at the nucleus by a straight line that is fitted to the measured shifts of 17 sites. Thirteen of those sites are in closely related silicides, and none is in an oxide. In our tests on three metals, Vzz was 0.4 to 1.6 times the measured one.", "Spin–orbit coupling is left out, which can move the gradients at and beside Gd. In our tests it moved some heavy elements' by next to nothing, and Bi's in Bi₂Se₃ by over half.", "The gradients are those of the magnetic state, whose order, uneven filling of the orbitals or slight distortion can give a site a gradient or an asymmetry that the structure's symmetry forbids.", "Where the asymmetry is near 1, the signs and Vzz's axis say little.", "The remaining notes are on the crystal's structure and ground state.", "Nearly all the compounds of Ra from which the hull is built are copies of like elements' compounds, so a missing competing phase is likelier than usual.", "r²SCAN can choose the wrong magnetic order in a metal."], "caution": "Some of these results are doubtful; see the notes after them.", "values": {"sites": {"Gd": {"isomer_shift_mm_per_s": 0.87, "quadrupole_coupling_mm_per_s": -0.28, "Vzz_1e21_V_per_m2": -0.64, "asymmetry": 0.88, "Vzz_axis": "along c"}}}, "structure": {"cell": {"a": 4.2, "c": 8.427}, "sites": [["Ra", "1a", 0, 0, 0], ["Gd", "1b", 0, 0, 0.5], ["B", "2h", 0.5, 0.5, 0.1066], ["B", "2h", 0.5, 0.5, 0.4028], ["B", "8t", 0.2021, 0.5, 0.2581]], "relaxed_in": "r²SCAN", "starting_structure": "a guess, made by putting other elements into another crystal's structure, with its cell estimated from like compounds, by learned potentials and a fit to DFT's volumes"}, "ground_state": {"method": "r²SCAN", "program": "dft", "energy_above_hull_meV_per_atom": 2, "magnetic_order": "antiferromagnetic"}, "notes_on_the_results": {"notes": ["At Gd, a coarser mesh of k-points changes the quadrupole coupling by 0.05 mm/s.", "No hyperfine field is given, since in our tests at Eu and Gd its contact part was 3 to 8 times the whole measured field."]}, "run_times": {"this_property": ["r²SCAN single point with electric field gradients, 2 runs (28 atoms, spin-polarised): 31 s (192 k-points) and 39 s (324 k-points) on 16 vCPUs (Intel Xeon)."]}}